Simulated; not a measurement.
{"formula": "BaAu3In4", "space_group": "P4/mmm", "property": "Mössbauer parameters", "of": {"nucleus": "197Au"}, "method": {"name": "r²SCAN", "program": "dft", "known_error": "Those of linear gold(I) were 11 to 38% too small, and those of square-planar gold(III) up to 1.9 mm/s off, most of all where the measured one is near zero."}, "notes": ["Spin–orbit coupling is left out, which can move the gradients at and beside Au and In. In our tests it moved some heavy elements' by next to nothing, and Bi's in Bi₂Se₃ by over half.", "The line was fitted to shifts from −1.47 to +2.45 mm/s, so one outside that range may be further off."], "structure": {"cell": {"a": 4.665, "c": 9.276}, "sites": [["Ba", "1a", 0, 0, 0], ["Au", "1b", 0, 0, 0.5], ["Au", "2h", 0.5, 0.5, 0.1503], ["In", "4i", 0, 0.5, 0.3245]], "relaxed_in": "r²SCAN", "starting_structure": "a calculated one from the Alexandria database"}, "values": {"sites": {"Au1": {"isomer_shift_mm_per_s": null, "quadrupole_splitting_mm_per_s": 0.74, "Vzz_1e21_V_per_m2": 7.0, "asymmetry": 0, "Vzz_axis": "along c"}, "Au2": {"isomer_shift_mm_per_s": null, "quadrupole_splitting_mm_per_s": -1.64, "Vzz_1e21_V_per_m2": -15.4, "asymmetry": 0, "Vzz_axis": "along c (towards a neighbouring Au)"}}}, "ground_state": {"method": "r²SCAN", "program": "dft", "energy_above_hull_meV_per_atom": 0, "magnetic_order": "none"}, "notes_on_the_results": {"notes": ["The parameters are for atoms at rest. Velocities are for the γ ray of 77.3 keV. The splitting has the sign of eQVzz, for the ground level's tabulated quadrupole moment Q of +547 mb (Stone, IAEA, INDC(NDS)-0833, 2021). A site's number counts its element's sites in the structure's order.", "At Au1 the isomer shift comes out as +3.87 mm/s.", "At Au2 the isomer shift comes out as +4.02 mm/s.", "By Löwdin's projections in the DFT code, Au1's d orbitals hold 9.59 electrons, and dxy + dx²−y² − (dxz + dyz)/2 − dz² is −0.02, with z along the axis of Vzz; Au2's d orbitals hold 9.66 electrons, and dxy + dx²−y² − (dxz + dyz)/2 − dz² is −0.02, with z along the axis of Vzz. These counts move charge from anions to cations, so they compare only between sites with like neighbours, and to about 0.03 electron. A positive imbalance makes Vzz more positive, but uneven p orbitals, which aren't counted, often outweigh it.", "The isomer shift is against a source in Pt, from the density at the nucleus by a straight line that is fitted to the measured shifts of 12 sites. It misses those by nearly a fifth of their range, so the shift isn't given as a value."]}, "run_times": {"this_property": ["r²SCAN single point with electric field gradients (8 atoms, 1,960 k-points): 94 s on 4 vCPUs (Intel Xeon).", "r²SCAN single point with electric field gradients on a coarser k-mesh as a check (8 atoms, 968 k-points): 49 s on 4 vCPUs (Intel Xeon).", "r²SCAN single point (8 atoms, 432 k-points): 27 s on 4 vCPUs (AMD EPYC).", "Together these used 11 vCPU-minutes."]}}